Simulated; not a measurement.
{"step": "CH3N(C)CHCN(CH2)CH3* → CH3N(C)CHCN(CH)CH3* + H*", "face": "Co(0001)", "about": "Part of a network of reactions for the thermal atomic layer deposition of Co on itself. The slab was cut from the crystal at rev-vdW-DF2's lattice (a = 2.478, c = 4.003 Å), and is 6.0 Å thick, with its lowest 50% of atoms held. It's a magnet in rev-vdW-DF2, with up to 1.7 μB on an atom, and the learned potentials that proposed its structures take no spin. In rev-vdW-DF2's tests of this slab with Cl, CO and an adatom, a finer k-mesh than the energies' moved an energy of adsorption by up to 0.02 eV (1.2%), a wider cell (where the site was the same) by 0.01 eV (0.7%), and more held layers by 0.02 eV (0.9%), where the percentages are of those energies' mean size. r²SCAN+rVV10 makes the clean slab a stronger magnet than rev-vdW-DF2 does (1.80 μB an atom against 1.67), and can stand apart on it: counted from CH₄ and H₂, it puts a C atom 0.67 eV higher, against at most 0.13 on the pure metals without spin.", "method": "Plane-wave PAW DFT in our DFT code. rev-vdW-DF2 made the structures and vibrations, from starts that learned potentials proposed, and r²SCAN+rVV10, optB88-vdW and RPBE are single points on those structures. optB88-vdW is close kin to rev-vdW-DF2, so their agreement shows little, and RPBE has no dispersion, so it binds large fragments too weakly. A star marks what is adsorbed. Each fragment is alone in its cell on a clean face, where a film that grows is crowded and rough. Energies are electronic, with no zero-point energy unless they say so. The slab is Co64, with its lowest 32 atoms held, in a cell of 0.85 nm² by 22.5 Å, with a dipole correction. Its k-mesh is 2×2 shifted for structures and 3×3 shifted for energies, which are extrapolated from a Gaussian smearing of 0.2 eV. Each energy had a search for lower electronic states. rev-vdW-DF2's also tested for a magnet, and the other methods have spin only where it found one. Wavenumbers are with the slab held still, so by the reduced mass the stretch of a bond to one of its atoms is too low, by up to about half where that atom is much the lighter. Reactants and products are each at their lowest found, and apart, from runs that aren't among those timed here. Atoms count as bonded within 1.22 times the sum of their covalent radii plus 0.1 Å, and hollows of different stacking aren't told apart.", "search": "The learned potential PET-MAD began 18 scans and 40 guesses with the bonds half made, and refined the lowest, which it also tried at 24 other places. Another learned potential climbed from 32 copies of the lowest tops. DFT tried 3 of the lowest paths, and a lower one may exist. Moves between sites and conformers are taken to be faster than the step. One calculator jumped between all these structures, which is the likely cause of any warning on its trajectory's energy.", "known_errors": ["Against 15 barriers of small molecules on Ru, Rh, Ir and NiAl, derived from measurements (three are those of functionals that match molecular beams, one of them RPBE), the mean absolute error was 0.41 eV (46% of the mean size) in rev-vdW-DF2, 0.50 (55%) in r²SCAN+rVV10, 0.35 (39%) in optB88-vdW and 0.16 (18%) in RPBE. On average rev-vdW-DF2 put the 7 from the gas 0.56 eV (77%) too low, the 5 splittings on the surface 0.29 eV (31%) too low and the 3 recombinations 0.28 eV (22%) too high. In rev-vdW-DF2, 29 differences between them of over 0.2 eV (0.87 on average) were 58% off, and 86% had the right sign. So rev-vdW-DF2 missed our pass mark (0.2 eV and 25%, with differences under 50% off and 85% right in sign). RPBE met it. Trends between faces are barely tested. No measured case had a halogen, a precursor or a large ligand, or was on Mo or a silicide.", "A random 162 steps were searched again on PET-MAD alone, about three times as hard and from another seed. In rev-vdW-DF2 its top was over 0.1 eV lower (about 14% of a typical barrier) in 24, and that much higher in 11. Only 10 of the lower ones were converged saddles that lead to the products, and those were at most 0.5 eV lower.", "As a test of the program alone, VASP made r²SCAN+rVV10 single points on the same structures for 1099 steps of smaller fragments without spin. Its barriers differed from our DFT code's by a mean 0.004 eV (0.6% of their mean size), and by at most 0.03."], "outcome": "The top is a saddle that was converged on DFT's forces, with a negative curvature along its mode. DFT relaxations from its two sides gave the structures before and after it. Those could stop at 0.05 eV/Å, so either may be a shelf and no true minimum.", "top_above_the_reactants_eV": {"rev-vdW-DF2": 0.44, "r²SCAN+rVV10": 0.56, "optB88-vdW": 0.52, "RPBE": 0.57, "range": "0.13 eV, 25% of their mean size (0.12 eV without RPBE)"}, "reaction_energy_eV": {"rev-vdW-DF2": -0.18, "r²SCAN+rVV10": -0.06, "optB88-vdW": -0.14, "RPBE": -0.26, "range": "0.20 eV, 125% of their mean size (0.12 eV without RPBE)", "signs": "agree"}, "rates": {"about": "By transition-state theory, at kT/h over the highest in free energy of the top and the two sides, with no tunnelling, diffusion or count of equivalent paths. Where two fragments meet, a constant is per site, and is to be multiplied by both coverages. The adsorbate's atoms vibrate harmonically on a rigid slab, with imaginary modes and those under 50 cm⁻¹ raised to that, which understates the entropy of what is loosely bound.", "°C": [200, 300, 400], "forward": {"rev-vdW-DF2_zero_point_change_to_the_top_eV": -0.15, "rev-vdW-DF2_prefactor_over_the_top_at_300_°C_per_s": "9.6e+12", "log10_rate_constant_per_s": {"rev-vdW-DF2": [9.9, 10.5, 10.9], "r²SCAN+rVV10": [8.6, 9.4, 10.0], "optB88-vdW": [9.0, 9.8, 10.3], "RPBE": [8.4, 9.3, 9.9], "range": [1.5, 1.2, 1.0], "range_without_RPBE": [1.3, 1.1, 0.9]}}, "backward": {"rev-vdW-DF2_zero_point_change_to_the_top_eV": -0.04, "rev-vdW-DF2_prefactor_over_the_top_at_300_°C_per_s": "4.9e+12", "log10_rate_constant_per_s": {"rev-vdW-DF2": [6.4, 7.6, 8.4], "r²SCAN+rVV10": [6.3, 7.5, 8.3], "optB88-vdW": [6.0, 7.2, 8.1], "RPBE": [4.1, 5.7, 6.8], "range": [2.3, 1.9, 1.6], "range_without_RPBE": [0.4, 0.4, 0.3]}}}, "in_rev-vdW-DF2": {"apart": {"CH3N(C)CHCN(CH2)CH3*": "C to 3 Co; C to 1 Co; N to 1 Co; C to 2 Co", "CH3N(C)CHCN(CH)CH3*": "C to 3 Co (×2); C to 1 Co", "H*": "H to 3 Co"}, "along_the_path": {"before": {"eV_against_the_top_on_the_structures_mesh": -0.38, "parting_C11–H12_Å": 1.13, "bonded": "C to 3 Co (×3); N to 1 Co"}, "top": {"eV_against_the_top_on_the_structures_mesh": 0.0, "parting_C11–H12_Å": 1.62, "bonded": "C to 3 Co (×3); N to 1 Co; H to 1 Co"}, "after": {"eV_against_the_top_on_the_structures_mesh": -0.53, "parting_C11–H12_Å": 2.78, "bonded": "C to 3 Co (×3); N to 1 Co; H to 3 Co"}}, "at_the_top": {"bonds_to_the_slab_Å": {"C1–Co(s)": [1.82, 1.88, 1.92], "C9–Co(s)": [2.08, 2.1, 2.32], "N10–Co(s)": [2.12], "C11–Co(s)": [1.88, 2.08, 2.17], "H12–Co(s)": [1.53]}, "own_bonds_Å": {"C1–N2": 1.38, "N2–C3": 1.46, "N2–C7": 1.36, "C7–C9": 1.4, "C9–N10": 1.44, "N10–C11": 1.41, "N10–C14": 1.47}, "bader_charge_e": -1.02, "bader_charges_e": {"C1": -0.1, "N2": -1.16, "C3": 0.34, "C7": 0.42, "C9": 0.02, "N10": -1.06, "C11": 0.03, "C14": 0.31}, "work_function_eV": {"clean": 5.21, "with_it": 3.34}, "d_band_centre_of_the_bonded_atoms_when_clean_eV": -1.39, "moment_of_the_cell_μB": {"clean": 106.89, "with_it": 103.25}, "largest_move_of_a_slab_atom_Å": 0.14, "wavenumbers_cm-1": "787i 81 98 106 125 172 182 219 235 258 276 297 325 354 414 440 459 497 568 624 656 751 816 834 994 1000 1050 1082 1089 1092 1165 1212 1244 1283 1318 1380 1395 1419 1425 1436 1447 1459 1806 2805 2921 2930 2994 3003 3034 3039 3055", "structure_Å": "C1 0.00 0.00 1.19; N2 -0.15 -0.44 2.49; C3 -1.16 0.10 3.39; H4 -0.87 -0.09 4.43; H5 -2.15 -0.35 3.18; H6 -1.23 1.19 3.22; C7 0.52 -1.60 2.75; H8 0.53 -1.95 3.79; C9 1.16 -2.25 1.69; N10 2.20 -3.15 2.09; C11 2.36 -4.40 1.46; H12 1.01 -5.28 1.60; H13 3.10 -5.01 2.04; C14 3.12 -2.79 3.18; H15 4.10 -3.26 3.00; H16 3.25 -1.70 3.18; H17 2.72 -3.12 4.15; Co(s) -1.24 -0.78 -0.05; Co(s) 1.31 -0.84 0.13; Co(s) 0.07 1.42 0.04; Co(s) 0.04 -2.94 0.08; Co(s) 2.63 -2.92 0.03; Co(s) 1.28 -5.11 0.10; Co(s) 3.82 -5.08 0.00"}}, "doubts": ["Some of these results are doubtful; see the notes after them."], "notes_on_the_results": {"doubts": ["CH3N(C)CHCN(CH2)CH3* changes the cell's moment by -3.2 μB in rev-vdW-DF2, but by -1.2 in r²SCAN+rVV10, so their magnetic states may differ."]}, "run_times": ["a search for a fragment's poses with the learned potential PET-MAD (81 atoms): 744 s on 16 vCPUs (Intel Xeon).", "a search for a step's saddles with the learned potential PET-MAD (81 atoms): 895 s on 16 vCPUs (AMD EPYC).", "rev-vdW-DF2 search for a saddle and its ends in our DFT code, with the learned potential PET-MAD choosing the steps, 2 runs (81 atoms): 494 to 812 s each on 16 vCPUs (AMD EPYC, Intel Xeon).", "rev-vdW-DF2 relaxation of a slab in our DFT code (64 atoms): 82 s on 16 vCPUs (Intel Xeon).", "rev-vdW-DF2 single point on a slab in our DFT code, with a search for lower electronic states, 3 runs (64 to 81 atoms): 138 to 294 s each on 16 vCPUs (AMD EPYC, Intel Xeon).", "r²SCAN+rVV10 single point on a slab in our DFT code, with a search for lower electronic states, 2 runs (64 to 81 atoms): 241 to 753 s each on 16 vCPUs (AMD EPYC, Intel Xeon).", "optB88-vdW single point on a slab in our DFT code, with a search for lower electronic states, 2 runs (64 to 81 atoms): 162 to 277 s each on 16 vCPUs (AMD EPYC, Intel Xeon).", "RPBE single point on a slab in our DFT code, with a search for lower electronic states, 2 runs (64 to 81 atoms): 124 to 286 s each on 16 vCPUs (AMD EPYC, Intel Xeon).", "searches for saddles and their ends with a learned potential, and not DFT (81 atoms): 12 s on one shared H100.", "rev-vdW-DF2 force constants of an adsorbate by finite differences in our DFT code, 3 runs (81 atoms): 862 to 2,155 s each on 16 vCPUs (Intel Xeon)."]}